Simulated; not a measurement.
{"material": "amorphous Ta₀.₉Pr₀.₁O₂.₄ on Si", "family": "amorphous insulators on silicon, germanium and other cubic channels", "design": {"channel": "Si", "host": "Ta", "guest": "Pr", "share": 0.1, "nitrogen": 0}, "what": "one periodic stack of amorphous Ta₀.₉Pr₀.₁O₂.₄ and Si(001), with two interfaces", "formula": "Pr3Ta27O88Si88", "method": "A stack is periodic, with two abrupt interfaces on Si(001), and has no native oxide, interlayer, hydrogen or fixed charge. The insulator has just enough extra anions to take the electrons of the faces' cut bonds. The insulator was melted and quenched between the faces by the learned potential PET-MAD, with every mass set to 25 u, under restraints that keep the channel whole, its back bonds free of anions, the anions apart and the film unpolarised. Then r²SCAN relaxed it for up to about eight steps at one k-point, with the channel's inner planes held, and lined up the two sides by the potentials at their atoms. The insulator's edges are medians over 6 cells of the glass alone, which PET-MAD quenched and r²SCAN relaxed. They are from PBE0 with 1/ε∞ of exact exchange, in one snapshot of PET-MAD's zero-point and 300 K vibrations. The channel's edges are HSE06's at r²SCAN's lattice, with the valence edge raised as spin–orbit coupling raises r²SCAN's. The code is our DFT code, but for the channel's lattice and spin–orbit shift and the glass's ε∞, which are VASP's.", "check_against_measurements": {"summary": "This method failed its check, against internal photoemission from one group on 12 channels and photoemission from seven groups on silicon. Between channels, a change in the insulator's conduction edge over the channel's valence edge was 0.68 eV off (root mean square), where 0.5 was allowed and predicting no change gives 0.70. A change of insulator was 0.69 eV off for electrons, against 0.64, and 0.87 for holes, against 0.92. Without silica, both were about twice as far off as predicting no change. Against internal photoemission, the conduction edges of insulators other than silica lay 0.5 eV too low on silicon, on average, and 0.5 eV too high on germanium. Barriers for holes were 0.7 eV too high on average, and Al₂O₃'s and HfO₂'s on silicon 0.9 to 2.3 eV too high. Nine of the alloy channels weren't compared, SiGe among them. The channel's gap, which the barrier for electrons subtracts, is unchecked, as are the density, the permittivity and the bonds.", "properties": {}}, "known_limit": "Where our DFT code holds a lanthanide's 4f shell in the core, it uses pslibrary's PAW files with an added f projector. That projector was set by agreement with VASP, so a repeat in VASP isn't wholly independent.", "caveats": ["The potential feels no long-range field, and it sets where the ions near the interface end up, and so the interface's dipole. Melting eight pairs again in r²SCAN moved their mean barriers by up to 0.7 eV, and the standard errors leave that out.", "A stack has a gap if r²SCAN gives it over 0.3 eV at its one k-point. The others are averaged in, and the mean is unsound if they are the majority.", "The learned potential treated Pr as La. DFT has Pr with its 4f shell in the core, so the edges leave out any 4f levels.", "By our own rule, a cell is partly crystallised if its cations' strongest Bragg peak is over half a perfect crystal's. Glassy ones have 0.15 to 0.4 of it, and some lie between.", "The hybrid's gaps of these glasses can miss those of real films by about 2 eV either way. Silica's is 9.9 eV against a measured 8.9 (Afanas'ev and Stesmans, 2000)."], "against_photoemission": "This very pair wasn't compared. In the check's Ta₂O₅ on Si, the barrier for holes is 0.53 eV above one group's measured value. This design may miss by another amount.", "this_stack": {"electron_barrier_ev": 0.705, "hole_barrier_ev": 3.758, "r2scan_gap_at_one_k_point_ev": 1.057}, "mean_of_all_stacks": {"electron_barrier_ev": 0.702, "hole_barrier_ev": 3.762, "percent_with_a_gap": 80.0}, "partly_crystallised": false, "strongest_bragg_peak_of_the_cations": 0.222, "mean_atom_of_the_channel_faces": {"bonds_to_insulator_anions": 2.0, "bonds_to_insulator_cations": 0.0, "bonds_along_the_face": 0.0, "share_with_under_four_bonds": 0.0}, "largest_force_left_ev_angstrom": 0.172, "quench_ps": 13.8, "structure_from_learned_potential": {"lattice_angstrom": [[10.88, 0.0, 0.0], [0.0, 10.88, 0.0], [0.0, 0.0, 30.93]], "sites_fractional": [["Si", 0.0097, 0.0188, 0.4382], ["Si", 0.2222, 0.219, 0.4391], ["Si", 0.0173, 0.529, 0.436], ["Si", 0.2196, 0.7347, 0.4364], ["Si", 0.507, 0.0137, 0.4433], ["Si", 0.7145, 0.2194, 0.4388], ["Si", 0.5146, 0.5181, 0.4412], ["Si", 0.7228, 0.7264, 0.4459], ["Si", 0.1221, 0.3729, 0.3972], ["Si", 0.3691, 0.1179, 0.396], ["Si", 0.1161, 0.8773, 0.3935], ["Si", 0.3721, 0.6258, 0.3972], ["Si", 0.6176, 0.3729, 0.3967], ["Si", 0.8676, 0.125, 0.3954], ["Si", 0.6199, 0.8714, 0.4001], ["Si", 0.8667, 0.6312, 0.3964], ["Si", 0.9957, 0.2506, 0.3523], ["Si", 0.2483, 0.996, 0.3509], ["Si", 0.9937, 0.7499, 0.351], ["Si", 0.2501, 0.4972, 0.3529], ["Si", 0.4942, 0.2477, 0.3524], ["Si", 0.7459, 0.994, 0.3531], ["Si", 0.4981, 0.7503, 0.3531], ["Si", 0.7481, 0.4969, 0.3529], ["Si", 0.125, 0.125, 0.3078], ["Si", 0.375, 0.375, 0.3078], ["Si", 0.125, 0.625, 0.3078], ["Si", 0.375, 0.875, 0.3078], ["Si", 0.625, 0.125, 0.3078], ["Si", 0.875, 0.375, 0.3078], ["Si", 0.625, 0.625, 0.3078], ["Si", 0.875, 0.875, 0.3078], ["Si", 0.0, 0.0, 0.2638], ["Si", 0.25, 0.25, 0.2638], ["Si", 0.0, 0.5, 0.2638], ["Si", 0.25, 0.75, 0.2638], ["Si", 0.5, 0.0, 0.2638], ["Si", 0.75, 0.25, 0.2638], ["Si", 0.5, 0.5, 0.2638], ["Si", 0.75, 0.75, 0.2638], ["Si", 0.125, 0.375, 0.2198], ["Si", 0.375, 0.125, 0.2198], ["Si", 0.125, 0.875, 0.2198], ["Si", 0.375, 0.625, 0.2198], ["Si", 0.625, 0.375, 0.2198], ["Si", 0.875, 0.125, 0.2198], ["Si", 0.625, 0.875, 0.2198], ["Si", 0.875, 0.625, 0.2198], ["Si", 0.0, 0.25, 0.1759], ["Si", 0.25, 0.0, 0.1759], ["Si", 0.0, 0.75, 0.1759], ["Si", 0.25, 0.5, 0.1759], ["Si", 0.5, 0.25, 0.1759], ["Si", 0.75, 0.0, 0.1759], ["Si", 0.5, 0.75, 0.1759], ["Si", 0.75, 0.5, 0.1759], ["Si", 0.125, 0.125, 0.1319], ["Si", 0.375, 0.375, 0.1319], ["Si", 0.125, 0.625, 0.1319], ["Si", 0.375, 0.875, 0.1319], ["Si", 0.625, 0.125, 0.1319], ["Si", 0.875, 0.375, 0.1319], ["Si", 0.625, 0.625, 0.1319], ["Si", 0.875, 0.875, 0.1319], ["Si", 0.9957, 0.001, 0.089], ["Si", 0.2524, 0.2525, 0.0882], ["Si", 0.9981, 0.5008, 0.087], ["Si", 0.2537, 0.7491, 0.0888], ["Si", 0.4983, 0.9998, 0.0871], ["Si", 0.751, 0.2534, 0.0875], ["Si", 0.5009, 0.4987, 0.0873], ["Si", 0.7488, 0.7551, 0.0862], ["Si", 0.1281, 0.376, 0.0443], ["Si", 0.3776, 0.1306, 0.0434], ["Si", 0.1277, 0.8786, 0.0483], ["Si", 0.3762, 0.624, 0.0437], ["Si", 0.6327, 0.3826, 0.0422], ["Si", 0.8752, 0.1269, 0.0443], ["Si", 0.6234, 0.8811, 0.0408], ["Si", 0.8775, 0.6315, 0.0422], ["Si", 0.021, 0.2318, 0.002], ["Si", 0.2239, 0.025, 0.0047], ["Si", 0.0331, 0.7353, 0.0035], ["Si", 0.2324, 0.5201, 0.9996], ["Si", 0.5242, 0.2389, 0.0007], ["Si", 0.7311, 0.0312, 0.9986], ["Si", 0.5158, 0.73, 0.9997], ["Si", 0.7351, 0.5312, 0.9969], ["O", 0.203, 0.2153, 0.809], ["O", 0.1115, 0.441, 0.8219], ["O", 0.6131, 0.1171, 0.4546], ["Ta", 0.9622, 0.4116, 0.6917], ["Pr", 0.0571, 0.4036, 0.9054], ["Ta", 0.089, 0.367, 0.5968], ["O", 0.9103, 0.5458, 0.7234], ["O", 0.3489, 0.4922, 0.7638], ["Ta", 0.697, 0.5505, 0.8951], ["O", 0.9478, 0.4856, 0.4802], ["O", 0.95, 0.6987, 0.7964], ["O", 0.4588, 0.85, 0.8645], ["Ta", 0.0475, 0.9677, 0.6825], ["Ta", 0.7925, 0.2715, 0.8342], ["O", 0.3497, 0.311, 0.71], ["O", 0.3764, 0.5161, 0.6538], ["O", 0.9619, 0.2607, 0.8549], ["Ta", 0.4413, 0.4842, 0.7085], ["O", 0.1305, 0.3483, 0.6604], ["O", 0.1226, 0.1259, 0.9883], ["O", 0.9735, 0.3013, 0.9597], ["O", 0.6806, 0.2634, 0.7848], ["O", 0.2478, 0.2956, 0.8923], ["O", 0.5068, 0.6415, 0.7153], ["Ta", 0.3692, 0.3607, 0.5275], ["O", 0.7328, 0.4953, 0.5389], ["O", 0.9116, 0.0548, 0.5518], ["Ta", 0.398, 0.3957, 0.911], ["Ta", 0.3187, 0.8951, 0.6711], ["Ta", 0.0621, 0.7777, 0.9002], ["O", 0.3546, 0.0714, 0.6586], ["O", 0.9375, 0.9514, 0.4767], ["O", 0.7239, 0.1003, 0.8386], ["O", 0.2736, 0.9519, 0.9631], ["O", 0.4534, 0.4521, 0.4832], ["O", 0.7305, 0.3628, 0.8773], ["Ta", 0.3231, 0.8973, 0.5284], ["Ta", 0.8436, 0.3988, 0.5177], ["Ta", 0.327, 0.1798, 0.8508], ["O", 0.6827, 0.8413, 0.6826], ["O", 0.4645, 0.3023, 0.9573], ["O", 0.3319, 0.515, 0.8627], ["Ta", 0.6075, 0.1004, 0.787], ["O", 0.8805, 0.3947, 0.7949], ["Pr", 0.7115, 0.9236, 0.892], ["O", 0.3085, 0.0456, 0.8844], ["O", 0.5881, 0.3992, 0.7064], ["O", 0.403, 0.5021, 0.5652], ["O", 0.1141, 0.1209, 0.4534], ["O", 0.1764, 0.9871, 0.5383], ["O", 0.0677, 0.3456, 0.7378], ["O", 0.2044, 0.3645, 0.5495], ["O", 0.4492, 0.7709, 0.9549], ["O", 0.4685, 0.2392, 0.5524], ["O", 0.2365, 0.9494, 0.8024], ["O", 0.5307, 0.9978, 0.9276], ["O", 0.7487, 0.567, 0.836], ["Ta", 0.4559, 0.1382, 0.605], ["O", 0.4606, 0.2874, 0.8664], ["O", 0.3919, 0.006, 0.5725], ["O", 0.3304, 0.7498, 0.5599], ["O", 0.1233, 0.6263, 0.4512], ["O", 0.1845, 0.871, 0.7088], ["O", 0.6214, 0.6275, 0.9884], ["O", 0.5752, 0.2432, 0.6374], ["Ta", 0.6631, 0.2386, 0.6885], ["O", 0.5801, 0.0129, 0.6211], ["O", 0.9972, 0.8345, 0.5586], ["Ta", 0.2536, 0.2259, 0.6733], ["O", 0.9596, 0.8749, 0.8671], ["O", 0.7126, 0.6846, 0.7582], ["O", 0.4527, 0.1039, 0.8108], ["O", 0.932, 0.9683, 0.6348], ["O", 0.7534, 0.8836, 0.5807], ["Ta", 0.0566, 0.016, 0.5825], ["O", 0.7693, 0.2743, 0.484], ["O", 0.7592, 0.1001, 0.6683], ["O", 0.6457, 0.9346, 0.7723], ["O", 0.4503, 0.7836, 0.7816], ["O", 0.0054, 0.8043, 0.9572], ["Ta", 0.5863, 0.7936, 0.7363], ["O", 0.1669, 0.5425, 0.6013], ["O", 0.2294, 0.8099, 0.8849], ["O", 0.0913, 0.1802, 0.6008], ["O", 0.4465, 0.9625, 0.4882], ["O", 0.5746, 0.1385, 0.7268], ["O", 0.825, 0.3138, 0.6956], ["O", 0.959, 0.1338, 0.7832], ["O", 0.4532, 0.8888, 0.7069], ["Ta", 0.7308, 0.9498, 0.6387], ["O", 0.2628, 0.8078, 0.479], ["O", 0.1273, 0.6245, 0.9874], ["O", 0.7738, 0.7772, 0.492], ["O", 0.9431, 0.9153, 0.7243], ["O", 0.2736, 0.4698, 0.9515], ["Ta", 0.8391, 0.5854, 0.7825], ["O", 0.6203, 0.6183, 0.4552], ["O", 0.2138, 0.6963, 0.8074], ["Ta", 0.0415, 0.2781, 0.7933], ["Ta", 0.3322, 0.8256, 0.8221], ["O", 0.0313, 0.6174, 0.8897], ["O", 0.2972, 0.2654, 0.4812], ["Ta", 0.3939, 0.9085, 0.9202], ["O", 0.5329, 0.5109, 0.9062], ["O", 0.9578, 0.4541, 0.633], ["O", 0.7879, 0.9781, 0.9547], ["O", 0.9503, 0.3431, 0.5612], ["O", 0.1619, 0.9382, 0.6303], ["O", 0.1229, 0.1174, 0.6969], ["O", 0.7072, 0.7159, 0.9033], ["Pr", 0.0208, 0.9151, 0.7931], ["Ta", 0.8625, 0.8895, 0.5311], ["O", 0.3264, 0.2619, 0.6192], ["Ta", 0.2514, 0.5302, 0.8118], ["Ta", 0.3204, 0.6093, 0.6022], ["O", 0.6341, 0.1438, 0.9883], ["O", 0.7848, 0.5018, 0.9474], ["O", 0.3455, 0.7522, 0.6417]]}, "structure_after_r2scan": {"lattice_angstrom": [[10.88, 0.0, 0.0], [0.0, 10.88, 0.0], [0.0, 0.0, 30.93]], "sites_fractional": [["Si", 0.0148, 0.0192, 0.4357], ["Si", 0.2275, 0.2143, 0.4385], ["Si", 0.0221, 0.5324, 0.437], ["Si", 0.2253, 0.7361, 0.4371], ["Si", 0.5149, 0.0133, 0.4437], ["Si", 0.7189, 0.2209, 0.4378], ["Si", 0.5203, 0.5144, 0.4404], ["Si", 0.7284, 0.7212, 0.4454], ["Si", 0.1262, 0.3737, 0.3991], ["Si", 0.3731, 0.1142, 0.3961], ["Si", 0.1213, 0.8759, 0.3933], ["Si", 0.3757, 0.6251, 0.3982], ["Si", 0.6216, 0.3724, 0.3957], ["Si", 0.8702, 0.1257, 0.3949], ["Si", 0.6245, 0.8689, 0.4011], ["Si", 0.8712, 0.6291, 0.396], ["Si", 0.9987, 0.2531, 0.3526], ["Si", 0.2501, 0.9961, 0.3503], ["Si", 0.9957, 0.7504, 0.3508], ["Si", 0.2511, 0.4981, 0.3532], ["Si", 0.4955, 0.2471, 0.3522], ["Si", 0.7468, 0.9944, 0.353], ["Si", 0.4995, 0.7507, 0.3533], ["Si", 0.7502, 0.4976, 0.3521], ["Si", 0.125, 0.125, 0.3078], ["Si", 0.375, 0.375, 0.3078], ["Si", 0.125, 0.625, 0.3078], ["Si", 0.375, 0.875, 0.3078], ["Si", 0.625, 0.125, 0.3078], ["Si", 0.875, 0.375, 0.3078], ["Si", 0.625, 0.625, 0.3078], ["Si", 0.875, 0.875, 0.3078], ["Si", 0.0, 0.0, 0.2638], ["Si", 0.25, 0.25, 0.2638], ["Si", 0.0, 0.5, 0.2638], ["Si", 0.25, 0.75, 0.2638], ["Si", 0.5, 0.0, 0.2638], ["Si", 0.75, 0.25, 0.2638], ["Si", 0.5, 0.5, 0.2638], ["Si", 0.75, 0.75, 0.2638], ["Si", 0.125, 0.375, 0.2198], ["Si", 0.375, 0.125, 0.2198], ["Si", 0.125, 0.875, 0.2198], ["Si", 0.375, 0.625, 0.2198], ["Si", 0.625, 0.375, 0.2198], ["Si", 0.875, 0.125, 0.2198], ["Si", 0.625, 0.875, 0.2198], ["Si", 0.875, 0.625, 0.2198], ["Si", 0.0, 0.25, 0.1759], ["Si", 0.25, 0.0, 0.1759], ["Si", 0.0, 0.75, 0.1759], ["Si", 0.25, 0.5, 0.1759], ["Si", 0.5, 0.25, 0.1759], ["Si", 0.75, 0.0, 0.1759], ["Si", 0.5, 0.75, 0.1759], ["Si", 0.75, 0.5, 0.1759], ["Si", 0.125, 0.125, 0.1319], ["Si", 0.375, 0.375, 0.1319], ["Si", 0.125, 0.625, 0.1319], ["Si", 0.375, 0.875, 0.1319], ["Si", 0.625, 0.125, 0.1319], ["Si", 0.875, 0.375, 0.1319], ["Si", 0.625, 0.625, 0.1319], ["Si", 0.875, 0.875, 0.1319], ["Si", 0.9968, 0.9999, 0.0879], ["Si", 0.2517, 0.2536, 0.0888], ["Si", 0.9992, 0.499, 0.0871], ["Si", 0.2534, 0.7488, 0.0883], ["Si", 0.4989, 0.9992, 0.0873], ["Si", 0.7519, 0.2529, 0.0871], ["Si", 0.502, 0.4975, 0.0868], ["Si", 0.7487, 0.753, 0.0861], ["Si", 0.1293, 0.3757, 0.0437], ["Si", 0.3774, 0.1324, 0.0448], ["Si", 0.1289, 0.8765, 0.046], ["Si", 0.3758, 0.622, 0.0431], ["Si", 0.6331, 0.381, 0.0407], ["Si", 0.8754, 0.1274, 0.043], ["Si", 0.6218, 0.8783, 0.0406], ["Si", 0.8757, 0.6255, 0.042], ["Si", 0.0232, 0.2328, 0.0011], ["Si", 0.2283, 0.0285, 0.0049], ["Si", 0.0304, 0.7277, 0.004], ["Si", 0.2344, 0.5176, 0.9981], ["Si", 0.5231, 0.2354, 0.0009], ["Si", 0.7284, 0.0285, 0.9993], ["Si", 0.514, 0.728, 0.9991], ["Si", 0.7332, 0.5301, 0.9945], ["O", 0.2202, 0.2266, 0.8042], ["O", 0.1255, 0.4611, 0.8122], ["O", 0.6172, 0.1199, 0.4547], ["Ta", 0.973, 0.4167, 0.6857], ["Pr", 0.0725, 0.4046, 0.905], ["Ta", 0.1027, 0.3668, 0.5919], ["O", 0.9301, 0.5513, 0.7191], ["O", 0.3736, 0.5076, 0.7639], ["Ta", 0.7058, 0.5466, 0.8896], ["O", 0.9471, 0.4958, 0.481], ["O", 0.966, 0.7083, 0.7928], ["O", 0.4196, 0.8273, 0.8571], ["Ta", 0.0901, 0.9676, 0.6809], ["Ta", 0.8167, 0.2663, 0.8249], ["O", 0.3594, 0.3276, 0.7087], ["O", 0.408, 0.5093, 0.6504], ["O", 0.979, 0.2784, 0.8514], ["Ta", 0.4605, 0.4872, 0.7074], ["O", 0.1382, 0.3439, 0.655], ["O", 0.1243, 0.1256, 0.9878], ["O", 0.9811, 0.3042, 0.9582], ["O", 0.717, 0.2327, 0.7698], ["O", 0.2558, 0.2874, 0.8898], ["O", 0.5269, 0.6492, 0.7105], ["Ta", 0.3843, 0.3439, 0.5258], ["O", 0.7364, 0.4886, 0.5424], ["O", 0.9249, 0.05, 0.549], ["Ta", 0.4046, 0.3868, 0.9085], ["Ta", 0.3571, 0.8982, 0.6516], ["Ta", 0.0404, 0.7696, 0.902], ["O", 0.3793, 0.087, 0.6604], ["O", 0.9465, 0.9467, 0.4743], ["O", 0.7305, 0.1002, 0.835], ["O", 0.2947, 0.9696, 0.9631], ["O", 0.4612, 0.4391, 0.4813], ["O", 0.7391, 0.3625, 0.8638], ["Ta", 0.3448, 0.8887, 0.5286], ["Ta", 0.8473, 0.4001, 0.5174], ["Ta", 0.3323, 0.1702, 0.8481], ["O", 0.7277, 0.8369, 0.6751], ["O", 0.4659, 0.298, 0.9562], ["O", 0.3353, 0.5098, 0.8617], ["Ta", 0.6158, 0.083, 0.7833], ["O", 0.8909, 0.3998, 0.7883], ["Pr", 0.7191, 0.9253, 0.8919], ["O", 0.298, 0.0358, 0.8798], ["O", 0.6051, 0.4036, 0.712], ["O", 0.428, 0.4816, 0.5631], ["O", 0.1169, 0.1199, 0.4536], ["O", 0.209, 0.9931, 0.5382], ["O", 0.0792, 0.3462, 0.7319], ["O", 0.2181, 0.3632, 0.5445], ["O", 0.4426, 0.7647, 0.9541], ["O", 0.4823, 0.2163, 0.552], ["O", 0.2127, 0.965, 0.7972], ["O", 0.5234, 0.975, 0.9143], ["O", 0.7672, 0.5751, 0.831], ["Ta", 0.4842, 0.1372, 0.6076], ["O", 0.468, 0.2718, 0.8645], ["O", 0.4075, 0.9691, 0.5902], ["O", 0.3601, 0.7347, 0.556], ["O", 0.1261, 0.6316, 0.4533], ["O", 0.2406, 0.8893, 0.6988], ["O", 0.6217, 0.6289, 0.9862], ["O", 0.5802, 0.241, 0.6469], ["Ta", 0.6757, 0.2341, 0.6978], ["O", 0.6324, 0.0411, 0.6096], ["O", 0.0225, 0.8354, 0.5543], ["Ta", 0.2741, 0.235, 0.6702], ["O", 0.9445, 0.8757, 0.8675], ["O", 0.7317, 0.6911, 0.7518], ["O", 0.4565, 0.0632, 0.8107], ["O", 0.9558, 0.9824, 0.6339], ["O", 0.782, 0.8742, 0.5808], ["Ta", 0.0744, 0.0173, 0.5781], ["O", 0.7741, 0.2771, 0.4829], ["O", 0.762, 0.0934, 0.6776], ["O", 0.6806, 0.9368, 0.7635], ["O", 0.471, 0.8296, 0.7644], ["O", 0.9821, 0.7912, 0.9586], ["Ta", 0.6114, 0.7983, 0.7236], ["O", 0.1896, 0.5361, 0.5976], ["O", 0.2047, 0.8054, 0.8999], ["O", 0.1084, 0.1806, 0.5949], ["O", 0.4656, 0.9635, 0.4921], ["O", 0.5548, 0.1364, 0.7291], ["O", 0.8352, 0.3201, 0.689], ["O", 0.9646, 0.1527, 0.7847], ["O", 0.5035, 0.8875, 0.6827], ["Ta", 0.7699, 0.9583, 0.6355], ["O", 0.2742, 0.8103, 0.48], ["O", 0.1268, 0.6204, 0.9855], ["O", 0.7847, 0.7703, 0.4915], ["O", 0.9868, 0.9088, 0.7219], ["O", 0.277, 0.4654, 0.9494], ["Ta", 0.8561, 0.5941, 0.7776], ["O", 0.6246, 0.6145, 0.4566], ["O", 0.2503, 0.7187, 0.8026], ["Ta", 0.063, 0.2948, 0.7887], ["Ta", 0.3506, 0.8662, 0.8047], ["O", 0.0169, 0.6071, 0.8891], ["O", 0.3109, 0.2468, 0.4807], ["Ta", 0.3783, 0.8915, 0.917], ["O", 0.5437, 0.496, 0.9006], ["O", 0.9749, 0.4631, 0.6275], ["O", 0.7869, 0.9779, 0.9552], ["O", 0.963, 0.3403, 0.5577], ["O", 0.177, 0.9348, 0.6239], ["O", 0.144, 0.1244, 0.694], ["O", 0.6983, 0.7119, 0.8977], ["Pr", 0.0055, 0.9315, 0.795], ["Ta", 0.881, 0.8821, 0.5285], ["O", 0.3425, 0.267, 0.6157], ["Ta", 0.2708, 0.5491, 0.8095], ["Ta", 0.3457, 0.5945, 0.5982], ["O", 0.6247, 0.1335, 0.9864], ["O", 0.7815, 0.5005, 0.9442], ["O", 0.353, 0.7348, 0.6378]]}, "definitions": "The barrier for holes is the channel's valence edge less the insulator's, and that for electrons is the insulator's conduction edge less the channel's. By our own rule, the glass's valence edge passes over one filled level for every 20 anions, which in oxides usually puts it 0.2 to 0.7 eV under the highest, and with nitrogen can put it further. Its conduction edge passes over up to as many empty levels that are spread over fewer than ten atoms.", "run_times": ["r²SCAN and HSE06 on the channel's crystal in our DFT code (8 atoms): 26 s on 16 vCPUs (Intel Xeon).", "melt, quench and vibrations of the glass with PET-MAD, 6 runs (102 atoms): 1,433 to 1,548 s each on 4 vCPUs (AMD EPYC).", "r²SCAN relaxation of the glass in our DFT code, 6 runs (102 atoms): 159 to 474 s each on 16 vCPUs (AMD EPYC, Intel Xeon).", "levels of the glass in our DFT code, once with HSE06 and twice with dielectric-dependent PBE0, 6 runs (102 atoms): 271 to 498 s each on 16 vCPUs (AMD EPYC).", "melt and quench of the insulator on the channel with PET-MAD, 10 runs (206 atoms): 801 to 2,686 s each on 16 vCPUs (AMD EPYC, Intel Xeon).", "r²SCAN relaxation of the stack in our DFT code, 10 runs (206 atoms): 168 to 397 s each on 16 vCPUs (Intel Xeon)."]}